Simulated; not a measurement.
{"material": "amorphous SiO₂/largely crystalline HfO₂ with an oxide layer of 50% La and 50% Th", "family": "dipole layers between amorphous silica and largely crystalline hafnia", "design": {"dopant": "Th", "codopant": "La", "share": 50}, "added_cations_1e14_per_cm2": {"La": 3.63, "Th": 3.63}, "method": "Learned potentials made this structure. NEP89 quenched the two films, and PET-MAD relaxed them, and then, with every mass set to 25 u, melted the middle of the stack at 5000 K, held it at 3200 K for 4.5 ps, cooled it to 1400 K in 9 ps and then to 100 K, and relaxed it. r²SCAN at 500 eV (PAW, Γ point, dipole correction) then relaxed it for up to 12 steps, towards 0.12 eV/Å. Atoms tagged 0 stayed where the potentials put them, and those tagged 2 moved as one body. The undoped stacks' and crystalline oxides' values were calculated beforehand in the DFT code, with the same PAW files. A threshold shift is the vacuum step of a blank, which is the same stack with a layer of HfO₂, less this stack's.", "check_against_measurements": "This method missed its check: for six elements, differences between mean shifts were 0.32 V off, where 0.25 was allowed and predicting no change gives 0.44. That supports a large change's direction, and not its size. The other quantities are unchecked. No measured shift was compared for Th.", "limits": "There is no silicon channel, gate metal or fixed charge, and the layer was put at the interface by hand. The potentials have no explicit long-range electrostatics. PET-MAD's energies favour large dipoles more than r²SCAN's do, so it probably exaggerates differences between layers. The slab's free faces can set its gap. The melt's height is fixed by an assumed volume for each oxide, which the added thickness mostly repeats.", "note": "This is one small glass. Its step scatters from glass to glass by 0.6 to 1.2 V, depending on the layer, so only the mean of many is a prediction. A state's shares are as the DFT code divides it among the atoms, and another division would give other shares.", "zero_of_the_shifts": "The blank only adds HfO₂ to HfO₂, which should shift nothing, yet its vacuum step lies 0.26 ± 0.05 V from that of the stack with no layer, for an unknown cause. So the zero of these shifts is unsure by about that much, and those from the blank were mostly more negative than the measured ones.", "threshold_shift_of_all_cells_V": {"mean": -0.472, "standard_error": 0.069, "cells": 128, "mean_from_the_stack_with_no_layer": -0.207}, "r2SCAN": {"vacuum_step_hafnia_less_silica_eV": -1.923, "slab_gap_eV": 3.525, "highest_filled_state_shares": {"O": 0.83, "Si": 0.02, "Hf": 0.0, "La": 0.07, "Th": 0.07}, "lowest_empty_state_shares": {"O": 0.4, "Si": 0.0, "Hf": 0.6, "La": 0.0, "Th": 0.0}, "threshold_shift_V": 0.093, "largest_force_left_eV_per_angstrom": 0.674, "dopants": {"La": {"effective_coordination_number": 5.19, "oxygen_bond_angstrom": 2.405, "share_of_its_oxygens_on_Si": 0.59, "share_of_its_oxygens_on_Hf": 0.41}, "Th": {"effective_coordination_number": 5.85, "oxygen_bond_angstrom": 2.338, "share_of_its_oxygens_on_Si": 0.26, "share_of_its_oxygens_on_Hf": 0.74}}, "Si_O_Si_bridges": 41, "oxygens_on_one_Si": 14, "O_O_bonds": 0}, "structure_from_the_learned_potentials": {"cell_angstrom": [10.5, 10.5, 30.0], "elements": "O O Si O O Si O O O O Si Si O Si O O Si Si Si O Si O O O Si Si O O O O Si Si O O O O Si O O O O O Si O Si Si O Si O O O O Si O O O O O O O O Si O Si Si Si O O Si O O O O O Hf O O O O O O Hf Hf Hf Hf O Hf Hf O O O O O O O Hf O Hf O O O O O O Hf O Hf Hf O O Hf O Hf O O O O O Hf Hf Hf O O Hf O O O Hf O O O Hf Hf O O Hf O O O O Hf Hf O O La La Th Th O O O Th O La O O Th O O O O O O O O La", "tags": "1001110011011110011100101001010001101000000101000011000101100111111101012112212121111221111122222121122112221122212211111111222211122122121122221111111111111111111111", "positions_angstrom": [[2.219, 3.851, 12.166], [4.109, 6.675, 7.566], [1.584, 4.051, 8.089], [0.301, 9.601, 13.794], [5.598, 6.177, 11.638], [2.774, 3.678, 10.666], [2.352, 7.379, 5.813], [8.678, 5.124, 7.706], [4.519, 0.231, 10.441], [8.874, 3.388, 9.809], [1.629, 8.667, 6.533], [5.212, 6.047, 13.212], [10.214, 2.34, 14.659], [1.873, 8.862, 9.704], [6.83, 0.671, 12.397], [1.655, 8.47, 8.159], [7.398, 9.168, 8.622], [3.065, 3.732, 13.601], [9.273, 9.126, 13.89], [5.463, 9.61, 17.358], [3.836, 0.393, 6.391], [2.869, 3.189, 7.621], [4.508, 4.553, 13.378], [0.127, 3.354, 7.925], [3.873, 8.809, 13.93], [7.943, 5.652, 6.342], [7.91, 9.407, 5.522], [0.674, 8.26, 10.52], [6.96, 10.434, 7.702], [3.374, 8.37, 10.27], [5.672, 6.67, 7.986], [6.789, 10.482, 6.081], [5.194, 10.15, 5.841], [1.979, 10.485, 9.663], [4.156, 4.415, 10.473], [5.534, 3.272, 6.747], [9.267, 3.519, 14.11], [0.074, 8.82, 6.045], [6.182, 8.06, 8.681], [6.534, 6.389, 6.654], [7.602, 4.289, 5.47], [2.514, 9.981, 6.139], [3.943, 3.288, 6.392], [5.815, 8.844, 11.628], [9.007, 8.393, 6.248], [7.201, 9.771, 11.683], [3.984, 0.674, 7.996], [2.973, 6.073, 6.56], [8.116, 2.613, 7.373], [3.692, 1.853, 5.637], [8.673, 5.563, 11.258], [1.672, 4.424, 9.701], [9.042, 3.619, 8.22], [3.614, 4.779, 5.737], [7.008, 1.477, 5.437], [6.637, 3.855, 11.092], [8.846, 6.849, 5.695], [3.485, 9.583, 12.58], [8.773, 3.214, 12.525], [8.65, 8.45, 7.846], [5.913, 5.393, 8.954], [3.355, 0.802, 9.483], [2.944, 2.214, 10.102], [8.283, 4.03, 11.198], [4.335, 9.317, 11.201], [5.633, 5.007, 10.518], [4.16, 7.201, 13.69], [2.792, 6.213, 16.572], [7.038, 2.917, 6.207], [7.693, 9.729, 10.103], [1.665, 5.462, 7.311], [8.387, 9.007, 12.508], [0.436, 5.958, 24.557], [9.283, 0.537, 18.859], [8.116, 4.279, 20.38], [8.076, 7.7, 22.548], [5.356, 0.704, 22.743], [2.773, 8.85, 15.098], [8.12, 2.448, 24.503], [9.352, 9.422, 20.914], [0.43, 2.458, 24.562], [5.216, 9.676, 19.284], [8.196, 7.684, 20.47], [5.353, 5.59, 19.251], [0.118, 6.018, 18.836], [0.429, 9.461, 24.563], [6.828, 4.199, 24.13], [2.695, 7.661, 20.307], [1.53, 5.952, 20.486], [9.303, 7.764, 18.804], [9.391, 5.939, 20.83], [6.432, 0.942, 19.421], [8.076, 4.197, 22.545], [8.12, 9.444, 24.508], [5.355, 4.204, 22.74], [1.578, 7.71, 24.134], [0.106, 0.706, 22.746], [2.734, 0.837, 20.471], [2.826, 7.715, 22.547], [6.866, 9.155, 20.289], [9.861, 5.034, 14.261], [8.076, 0.696, 22.55], [5.355, 7.707, 22.742], [10.248, 6.08, 16.837], [6.75, 9.867, 15.746], [0.103, 7.709, 22.747], [4.24, 2.455, 23.029], [6.826, 7.7, 24.133], [1.525, 6.682, 12.948], [4.486, 3.433, 16.274], [1.576, 0.709, 24.137], [8.125, 5.944, 24.503], [9.491, 2.453, 23.032], [6.034, 5.805, 17.424], [5.679, 2.452, 24.557], [2.872, 9.46, 24.508], [2.204, 4.452, 14.756], [6.902, 6.125, 20.376], [2.58, 4.16, 20.335], [2.758, 4.226, 16.777], [0.157, 9.391, 18.812], [1.394, 4.407, 18.477], [8.487, 10.143, 14.887], [8.089, 0.545, 20.431], [2.827, 4.207, 22.544], [2.877, 5.959, 24.498], [2.874, 2.462, 24.506], [9.493, 5.953, 23.031], [3.99, 5.86, 20.857], [1.533, 9.668, 20.235], [9.355, 7.616, 14.539], [9.489, 9.456, 23.034], [6.825, 0.699, 24.134], [9.266, 4.302, 18.745], [5.683, 5.953, 24.554], [4.244, 5.956, 23.026], [4.361, 7.653, 19.011], [0.105, 4.204, 22.746], [1.404, 2.304, 20.016], [1.722, 2.481, 16.731], [1.581, 4.206, 24.132], [4.239, 9.456, 23.033], [5.678, 9.452, 24.561], [2.826, 0.713, 22.551], [0.325, 6.218, 11.227], [1.377, 0.745, 14.943], [5.416, 2.302, 17.857], [8.108, 6.022, 15.733], [6.374, 1.354, 16.021], [7.183, 7.981, 16.272], [3.488, 2.203, 13.853], [0.091, 2.365, 18.131], [1.406, 7.697, 18.676], [6.082, 2.31, 13.818], [3.87, 0.737, 18.839], [5.274, 9.388, 14.54], [1.093, 6.776, 14.95], [8.889, 2.427, 20.842], [0.739, 0.037, 17.328], [7.823, 3.644, 14.919], [6.402, 6.132, 14.263], [3.96, 9.481, 20.91], [3.845, 2.533, 20.956], [6.444, 3.79, 19.406], [3.878, 4.184, 18.735], [4.721, 7.449, 16.471]]}, "structure_after_r2SCAN": {"cell_angstrom": [10.5, 10.5, 30.0], "elements": "O O Si O O Si O O O O Si Si O Si O O Si Si Si O Si O O O Si Si O O O O Si Si O O O O Si O O O O O Si O Si Si O Si O O O O Si O O O O O O O O Si O Si Si Si O O Si O O O O O Hf O O O O O O Hf Hf Hf Hf O Hf Hf O O O O O O O Hf O Hf O O O O O O Hf O Hf Hf O O Hf O Hf O O O O O Hf Hf Hf O O Hf O O O Hf O O O Hf Hf O O Hf O O O O Hf Hf O O La La Th Th O O O Th O La O O Th O O O O O O O O La", "tags": "1001110011011110011100101001010001101000000101000011000101100111111101012112212121111221111122222121122112221122212211111111222211122122121122221111111111111111111111", "positions_angstrom": [[2.173, 3.547, 12.079], [4.109, 6.675, 7.566], [1.584, 4.051, 8.089], [0.482, 9.394, 13.24], [5.677, 5.974, 11.637], [2.762, 3.572, 10.585], [2.352, 7.379, 5.813], [8.678, 5.124, 7.706], [4.616, 0.062, 10.465], [8.884, 3.287, 9.783], [1.629, 8.667, 6.533], [5.343, 5.606, 13.162], [10.554, 1.969, 14.073], [1.986, 8.696, 9.711], [6.988, 0.153, 12.873], [1.655, 8.47, 8.159], [7.398, 9.168, 8.622], [3.101, 3.36, 13.404], [9.599, 8.771, 13.697], [6.149, 9.167, 17.136], [3.836, 0.393, 6.391], [2.869, 3.189, 7.621], [4.512, 4.188, 13.188], [0.127, 3.354, 7.925], [3.961, 8.415, 13.871], [7.943, 5.652, 6.342], [7.91, 9.407, 5.522], [0.836, 8.01, 10.522], [6.96, 10.434, 7.702], [3.538, 8.186, 10.107], [5.672, 6.67, 7.986], [6.789, 10.482, 6.081], [5.194, 10.15, 5.841], [2.098, 10.324, 9.803], [4.086, 4.414, 10.394], [5.534, 3.272, 6.747], [9.5, 3.136, 13.853], [0.074, 8.82, 6.045], [6.182, 8.06, 8.681], [6.534, 6.389, 6.654], [7.602, 4.289, 5.47], [2.514, 9.981, 6.139], [3.943, 3.288, 6.392], [5.909, 8.61, 11.606], [9.007, 8.393, 6.248], [7.301, 9.486, 11.754], [3.984, 0.674, 7.996], [2.973, 6.073, 6.56], [8.116, 2.613, 7.373], [3.692, 1.853, 5.637], [8.59, 5.346, 11.352], [1.634, 4.332, 9.699], [9.042, 3.619, 8.22], [3.614, 4.779, 5.737], [7.008, 1.477, 5.437], [6.562, 3.636, 10.917], [8.846, 6.849, 5.695], [3.545, 9.162, 12.51], [8.545, 2.888, 12.46], [8.65, 8.45, 7.846], [5.913, 5.393, 8.954], [3.44, 0.67, 9.52], [3.067, 2.115, 10.066], [8.192, 3.835, 11.147], [4.443, 9.085, 11.126], [5.603, 4.879, 10.446], [4.466, 6.828, 13.789], [3.283, 5.616, 16.428], [7.038, 2.917, 6.207], [7.708, 9.68, 10.151], [1.665, 5.462, 7.311], [8.491, 8.609, 12.473], [0.9, 5.329, 24.332], [9.613, -0.115, 18.622], [8.553, 3.665, 20.143], [8.54, 7.07, 22.324], [5.82, 0.075, 22.519], [2.785, 8.387, 14.966], [8.585, 1.819, 24.278], [9.809, 8.797, 20.694], [0.895, 1.829, 24.338], [5.699, 9.075, 19.047], [8.596, 7.045, 20.255], [5.822, 5.013, 18.971], [0.541, 5.395, 18.632], [0.893, 8.832, 24.339], [7.293, 3.57, 23.905], [3.146, 7.05, 20.11], [1.999, 5.324, 20.278], [9.714, 7.14, 18.617], [9.832, 5.324, 20.62], [6.798, 0.379, 19.317], [8.541, 3.568, 22.32], [8.585, 8.815, 24.284], [5.82, 3.575, 22.515], [2.042, 7.08, 23.91], [0.57, 0.077, 22.522], [3.157, 0.193, 20.243], [3.29, 7.086, 22.323], [7.316, 8.555, 20.092], [10.05, 4.673, 13.862], [8.54, 0.067, 22.326], [5.82, 7.078, 22.517], [10.586, 5.544, 16.637], [7.034, 9.553, 15.263], [0.568, 7.08, 22.523], [4.705, 1.826, 22.805], [7.291, 7.07, 23.908], [1.913, 6.297, 12.884], [4.88, 2.843, 16.01], [2.041, 0.08, 23.913], [8.59, 5.314, 24.279], [9.956, 1.824, 22.807], [6.622, 5.505, 17.238], [6.144, 1.823, 24.332], [3.336, 8.831, 24.283], [2.35, 3.978, 14.68], [7.322, 5.491, 20.186], [3.053, 3.546, 20.117], [3.142, 3.631, 16.572], [0.59, 8.774, 18.854], [1.846, 3.785, 18.273], [8.998, 9.644, 14.933], [8.485, -0.067, 20.212], [3.291, 3.578, 22.319], [3.341, 5.33, 24.274], [3.338, 1.833, 24.281], [9.958, 5.324, 22.806], [4.476, 5.241, 20.616], [1.998, 8.948, 20.276], [9.855, 7.228, 14.215], [9.954, 8.827, 22.81], [7.289, 0.07, 23.91], [9.732, 3.698, 18.567], [6.147, 5.324, 24.329], [4.708, 5.327, 22.801], [4.818, 7.103, 18.796], [0.57, 3.575, 22.521], [1.863, 1.72, 19.893], [2.018, 1.914, 16.425], [2.045, 3.577, 23.908], [4.703, 8.827, 22.808], [6.143, 8.823, 24.336], [3.291, 0.084, 22.326], [0.192, 6.196, 11.548], [1.675, 0.387, 14.409], [5.772, 1.659, 17.721], [8.421, 5.613, 15.463], [6.793, 0.974, 15.847], [7.314, 7.545, 15.474], [3.551, 1.832, 13.579], [0.542, 1.688, 17.995], [1.815, 7.117, 18.528], [6.263, 2.303, 13.929], [4.275, 0.047, 18.594], [5.215, 9.132, 14.568], [1.508, 6.25, 14.88], [9.328, 1.805, 20.603], [1.42, -0.414, 17.676], [8.306, 3.236, 14.994], [6.568, 5.246, 14.107], [4.473, 8.89, 20.7], [4.326, 1.874, 20.714], [6.93, 3.23, 19.046], [4.349, 3.585, 18.488], [5.107, 7.057, 16.308]]}, "run_times": ["melt and quench of 2 cells with the learned potential PET-MAD, 64 runs (166 atoms): 2,621 to 6,286 s each on 4 vCPUs (AMD EPYC, Intel Xeon).", "r²SCAN relaxation, 128 runs (166 atoms): 142 to 2,035 s each on 16 vCPUs (AMD EPYC, Intel Xeon).", "HSE06 single point, 4 runs (166 atoms): 445 to 639 s each on 16 vCPUs (AMD EPYC)."]}